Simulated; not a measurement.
{"formula": "KPtS2O9", "space_group": "P-1", "property": "Bader charges", "method": {"name": "r²SCAN, with Bader's analysis of the density", "program": "our DFT code", "known_error": "In our tests on over 100 crystals, our DFT code's and VASP's mean charges of an element differed by 0.01 e in the median, and by about 0.3 e at most, in perchlorates, where our DFT code's match a calculation with all the electrons."}, "notes": ["Sites are numbered by element in the order of the structure's list, and are given only where an element's atoms differ by 0.05 e or more.", "A Bader charge is not an oxidation state: in a salt it's usually smaller, and in an alloy it also counts how the atoms share the space.", "Our own script averages the atoms' charges, and gives any maximum of the density on a bond between two like atoms of a non-metal or metalloid to those atoms.", "Electrons between the atoms, as in an electride, count as an atom's unless the density has a maximum there.", "The values leave out spin–orbit coupling.", "The remaining notes are on the crystal's structure and ground state.", "r²SCAN can give a metal moments that are too large, or that the real one lacks, and can choose the wrong order."], "caution": "The crystal's structure or ground state is in some doubt; see the notes after the results.", "values": {"mean_charges_e": {"K": 0.92, "Pt": 1.39, "S": 4.0, "O": -1.14}, "charges_of_unlike_sites_e": {"O1": -0.09, "O2": -1.37, "O3": -1.18, "O4": -1.37, "O5": -1.18, "O6": -1.37, "O7": -1.37, "O8": -1.19, "O9": -1.19}, "mean_basin_volumes_Å3": {"K": 20.1, "Pt": 13.7, "S": 3.6, "O": 14.9}}, "structure": {"cell": {"a": 7.61, "b": 7.598, "c": 7.705, "alpha": 77.86, "beta": 63.66, "gamma": 61.48}, "sites": [["K", "2i", 0.2502, 0.4917, 0.0025], ["Pt", "2i", 0.346, 0.9922, 0.4855], ["S", "2i", 0.2672, 0.4167, 0.5366], ["S", "2i", 0.3092, 0.9615, 0.9022], ["O", "2i", 0.0949, 0.9634, 0.4373], ["O", "2i", 0.1153, 0.5757, 0.6766], ["O", "2i", 0.1573, 0.2787, 0.57], ["O", "2i", 0.1745, 0.1693, 0.9563], ["O", "2i", 0.2456, 0.9079, 0.7625], ["O", "2i", 0.306, 0.8146, 0.054], ["O", "2i", 0.3435, 0.4688, 0.3351], ["O", "2i", 0.449, 0.0764, 0.2085], ["O", "2i", 0.4636, 0.2943, 0.5959]], "relaxed_in": "r²SCAN", "starting_structure": "a calculated one from the Alexandria database"}, "ground_state": {"method": "r²SCAN", "program": "our DFT code", "energy_above_hull_meV_per_atom": 20, "magnetic_order": "ferromagnetic", "kind_of_order_is_decided_in_this_method": false}, "notes_on_the_results": {"notes": ["The remaining notes are on the crystal's structure and ground state.", "The magnetic order is undecided, since the lowest states are too close to rank with confidence.", "The ground state's Fermi level lies about 0.9 eV below a gap of about 0.5 eV, with 1 hole between them for every 26 atoms. The crystal's O₂ or O₃ groups have unpaired electrons, which r²SCAN spreads into a band. The superoxides of K, Rb and Cs are really insulators (Kováčik et al., 2012, arXiv:1206.1423), and this crystal may well be one too."]}, "run_times": {"this_property": ["Our DFT code, r²SCAN single point with Bader charges (26 atoms, 336 k-points, spin-polarised): 5.0 min on 16 vCPUs (Intel Xeon)."]}}